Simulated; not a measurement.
{"formula": "K6CoS4", "space_group": "P6_3mc", "property": "magnetic ground state among collinear orders", "method": {"name": "r²SCAN+rVV10", "program": "dft", "known_error": "On insulators without a U in our tests, it told rightly whether a magnet has a net moment or is an antiferromagnet in 124 of 135, missed measured ordered moments by 0.4 μB on average, and gave an order to 9 of 22 that really have none. Its competing phases and elements may have used one too. Put on one zero, their energies agreed within 0.13 meV per atom in nine of ten, but about one magnetic run in fifty ended in another state."}, "notes": ["The moments are spins alone, and a site's is that within a sphere whose radius is about 0.4 of its atom's shortest bond.", "A label such as S1 counts that element's sites, in the structure's order.", "Without a U, the gap in r²SCAN+rVV10 of a compound with moments on an open d shell can be several times too narrow."], "caution": "Some of these results are doubtful; see the notes after them.", "structure": {"cell": {"a": 9.71, "c": 7.552}, "sites": [["K", "6c", 0.1467, 0.8533, 0], ["K", "6c", 0.472, 0.528, 0.3195], ["Co", "2b", "1/3", "2/3", 0.7046], ["S", "2b", "1/3", "2/3", 0.0177], ["S", "6c", 0.1992, 0.8008, 0.6071]], "relaxed_in": "r²SCAN+rVV10", "starting_structure": "a calculated one from the Materials Project"}, "values": {"magnetic_order": "antiferromagnetic", "kind_of_order_is_decided_in_this_method": true, "net_moment_μB_per_formula_unit": 0.0, "site_moments_μB": {"Co": [2.4, -2.4], "S1": [0.06, -0.06], "S2": [0.05, -0.05]}, "list_of_orders": [{"order": "the ground state's order (spins opposed in all of the Co–Co pairs at 6.76 Å)", "energy_meV_per_magnetic_atom": -1.8}, {"order": "spins opposed in 2/3 of the Co–Co pairs at 6.76 Å", "energy_meV_per_magnetic_atom": -1.8}, {"order": "spins opposed in half of the Co–Co pairs at 6.76 Å", "energy_meV_per_magnetic_atom": -1.3}, {"order": "spins opposed in 1/3 of the Co–Co pairs at 6.76 Å", "energy_meV_per_magnetic_atom": -1.2}, {"order": "parallel spins", "energy_meV_per_magnetic_atom": 0}]}, "ground_state": {"method": "r²SCAN+rVV10", "program": "dft", "energy_above_hull_meV_per_atom": 0}, "notes_on_the_results": {"notes": ["By their coarse meshes of k-points, the list's energies can be several meV off.", "Spins are opposed in all of the Co–Co pairs at 6.76 Å and in none at 7.55 Å. The spins form alternating (001) layers, 3.8 Å apart. With its spins parallel, the net moment is 3.00 μB per formula unit, which counts the spin outside the spheres too.", "This is the lowest state found from six collinear starts. The list's distances and energies, per Co, are from rougher runs with fewer k-points, on the structure relaxed from parallel spins. With the full k-points, and relaxed only where that promised a gain, this state lies 1.8 meV per Co below parallel spins. Relaxing this order promised next to no gain, so its structure is the one to which the parallel start relaxed. The list leaves out the state without moments, which lies at +2230."]}}